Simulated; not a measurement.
{"formula": "C6H15Cl2N", "space_group": "P-1", "property": "electric field gradients and quadrupole couplings", "method": {"name": "r²SCAN+rVV10", "program": "dft", "known_error": "In our tests on 74 crystals, 83 quadrupole couplings of various elements lay typically 10% from the measured ones, and within 25% four times in five, though small ones can be far off."}, "notes": ["The gradients are for atoms at rest. Vzz is the tensor's principal value of largest size. A coupling is the size of eQVzz/h, for the isotope's tabulated quadrupole moment Q (Stone, IAEA, INDC(NDS)-0833, 2021). A site's number counts its element's sites in the structure's order.", "Our tests had no ²H, and no ¹⁴N in a molecule. Where water or a CH₃, NH₃ or NH₄ group turns, a measured coupling is an average, and can be far smaller.", "The remaining notes are on the crystal's structure and ground state.", "In a crystal of molecules, the gap in r²SCAN+rVV10 was typically 35 to 45% narrower than by G₀W₀ in our tests."], "values": {"sites": {"C1": {"Vzz_1e21_V_per_m2": 1.09, "asymmetry": 0.09}, "C2": {"Vzz_1e21_V_per_m2": 1.0, "asymmetry": 0.13}, "C3": {"Vzz_1e21_V_per_m2": 4.92, "asymmetry": 0.33}, "C4": {"Vzz_1e21_V_per_m2": 3.99, "asymmetry": 0.18}, "C5": {"Vzz_1e21_V_per_m2": 3.95, "asymmetry": 0.2}, "C6": {"Vzz_1e21_V_per_m2": 3.7, "asymmetry": 0.44}, "H1": {"Vzz_1e21_V_per_m2": 2.7, "asymmetry": 0.05, "isotope": "2H", "quadrupole_coupling_size_MHz": 0.187, "highest_NQR_line_MHz": 0.142}, "H2": {"Vzz_1e21_V_per_m2": 2.76, "asymmetry": 0.04, "isotope": "2H", "quadrupole_coupling_size_MHz": 0.19, "highest_NQR_line_MHz": 0.145}, "H3": {"Vzz_1e21_V_per_m2": 2.72, "asymmetry": 0.04, "isotope": "2H", "quadrupole_coupling_size_MHz": 0.188, "highest_NQR_line_MHz": 0.143}, "H4": {"Vzz_1e21_V_per_m2": 2.03, "asymmetry": 0.01, "isotope": "2H", "quadrupole_coupling_size_MHz": 0.14, "highest_NQR_line_MHz": 0.105}, "H5": {"Vzz_1e21_V_per_m2": 2.83, "asymmetry": 0.03, "isotope": "2H", "quadrupole_coupling_size_MHz": 0.195, "highest_NQR_line_MHz": 0.148}, "H6": {"Vzz_1e21_V_per_m2": 2.71, "asymmetry": 0.05, "isotope": "2H", "quadrupole_coupling_size_MHz": 0.188, "highest_NQR_line_MHz": 0.143}, "H7": {"Vzz_1e21_V_per_m2": 2.7, "asymmetry": 0.05, "isotope": "2H", "quadrupole_coupling_size_MHz": 0.187, "highest_NQR_line_MHz": 0.143}, "H8": {"Vzz_1e21_V_per_m2": 2.84, "asymmetry": 0.03, "isotope": "2H", "quadrupole_coupling_size_MHz": 0.196, "highest_NQR_line_MHz": 0.149}, "H9": {"Vzz_1e21_V_per_m2": 2.54, "asymmetry": 0.06, "isotope": "2H", "quadrupole_coupling_size_MHz": 0.176, "highest_NQR_line_MHz": 0.134}, "H10": {"Vzz_1e21_V_per_m2": 2.7, "asymmetry": 0.08, "isotope": "2H", "quadrupole_coupling_size_MHz": 0.187, "highest_NQR_line_MHz": 0.144}, "H11": {"Vzz_1e21_V_per_m2": 2.65, "asymmetry": 0.09, "isotope": "2H", "quadrupole_coupling_size_MHz": 0.183, "highest_NQR_line_MHz": 0.141}, "H12": {"Vzz_1e21_V_per_m2": 2.59, "asymmetry": 0.07, "isotope": "2H", "quadrupole_coupling_size_MHz": 0.179, "highest_NQR_line_MHz": 0.137}, "H13": {"Vzz_1e21_V_per_m2": 2.6, "asymmetry": 0.07, "isotope": "2H", "quadrupole_coupling_size_MHz": 0.179, "highest_NQR_line_MHz": 0.138}, "H14": {"Vzz_1e21_V_per_m2": 2.6, "asymmetry": 0.07, "isotope": "2H", "quadrupole_coupling_size_MHz": 0.179, "highest_NQR_line_MHz": 0.138}, "H15": {"Vzz_1e21_V_per_m2": 2.53, "asymmetry": 0.07, "isotope": "2H", "quadrupole_coupling_size_MHz": 0.175, "highest_NQR_line_MHz": 0.134}, "N": {"Vzz_1e21_V_per_m2": -2.85, "asymmetry": 0.23, "isotope": "14N", "quadrupole_coupling_size_MHz": 1.41, "highest_NQR_line_MHz": 1.14}, "Cl1": {"Vzz_1e21_V_per_m2": 2.45, "asymmetry": 0.06, "Vzz_axis": "towards a neighbouring H", "isotope": "35Cl", "quadrupole_coupling_size_MHz": 4.85, "highest_NQR_line_MHz": 2.42}, "Cl2": {"Vzz_1e21_V_per_m2": 35.1, "asymmetry": 0.03, "Vzz_axis": "towards a neighbouring C", "isotope": "35Cl", "quadrupole_coupling_size_MHz": 69.3, "highest_NQR_line_MHz": 34.7}}}, "structure": {"cell": {"a": 6.884, "b": 7.973, "c": 8.6, "alpha": 67.61, "beta": 84.49, "gamma": 89.15}, "sites": [["C", "2i", 0.1524, 0.4267, 0.2875], ["C", "2i", 0.1692, 0.8572, 0.3846], ["C", "2i", 0.2307, 0.2516, 0.8756], ["C", "2i", 0.2725, 0.2601, 0.3092], ["C", "2i", 0.2997, 0.9864, 0.2371], ["C", "2i", 0.3205, 0.295, 0.0102], ["H", "2i", -0.0013, 0.3981, 0.2833], ["H", "2i", 0.0193, 0.8593, 0.3523], ["H", "2i", 0.0792, 0.2918, 0.8671], ["H", "2i", 0.0789, 0.1768, 0.1793], ["H", "2i", 0.1638, 0.4629, 0.3963], ["H", "2i", 0.1701, 0.8854, 0.4992], ["H", "2i", 0.2024, 0.5432, 0.1737], ["H", "2i", 0.2238, 0.7207, 0.4144], ["H", "2i", 0.2412, 0.1103, 0.8892], ["H", "2i", 0.2364, 0.1551, 0.4341], ["H", "2i", 0.2987, 0.948, 0.1281], ["H", "2i", 0.2947, 0.4366, 0.9911], ["H", "2i", 0.4297, 0.2879, 0.2926], ["H", "2i", 0.4505, 0.9891, 0.2655], ["H", "2i", 0.4773, 0.2715, 0.0081], ["N", "2i", 0.2318, 0.1788, 0.1835], ["Cl", "2i", 0.2083, 0.8159, 0.8479], ["Cl", "2i", 0.364, 0.3817, 0.6762]], "relaxed_in": "r²SCAN+rVV10", "starting_structure": "a measured one from the Crystallography Open Database"}, "ground_state": {"method": "r²SCAN+rVV10", "program": "dft", "energy_above_hull_meV_per_atom": 95, "magnetic_order": "none"}, "notes_on_the_results": {"notes": ["By Löwdin's projections, Cl1's p orbital along the axis of Vzz holds 1.85 electrons, and the two across it 1.93 each on average; Cl2's p orbital along the axis of Vzz holds 1.29 electrons, and the two across it 1.96 each on average. These counts move charge from anions to cations, so they compare only between sites with like neighbours, and to about 0.03 electron. In our tests such counts followed large changes of a gradient, but not always those of about 10%.", "The remaining notes are on the crystal's structure and ground state.", "Its volume ends 5% smaller than in the measured structure from which it began. The calculation leaves out thermal and zero-point expansion."]}, "run_times": {"this_property": ["r²SCAN+rVV10 single point with electric field gradients (48 atoms, 96 k-points): 15 s on 16 vCPUs (AMD EPYC).", "r²SCAN+rVV10 single point (48 atoms, 96 k-points): 27 s on 16 vCPUs (AMD EPYC).", "Together these used 11 vCPU-minutes."]}}